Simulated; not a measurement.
{"formula": "Tl2Ba2CaCu2O8", "space_group": "I4/mmm", "property": "sound speeds, the Debye temperature, and rough estimates of the thermal conductivity", "method": {"name": "Christoffel's equation for sound, starting from the crystal as relaxed in PBE+D3", "program": "dft", "run_in": "PBE+D3", "by_quantity": ["Debye temperature, longitudinal speed of sound, transverse speed of sound: PBE+D3, from the elastic constants"], "in_general": "The elastic constants, from strained cells in the ground state's own method, give the speeds and the Debye temperature. Cahill's model gives the conductivity of a glass, and Slack's formula a rough one for the crystal, with no scattering calculated and the anharmonicity guessed from Poisson's ratio. In our test on 51 measured crystals, with r²SCAN's elastic constants, Slack's was typically off by a factor of 2.6, either way. The ground state's own program gives the stresses. Our own scripts fit the elastic constants to them, and apply the published formulas."}, "values": {"longitudinal_sound_speed_of_a_polycrystal_in_km/s": 4.54, "shear_sound_speed_of_a_polycrystal_in_km/s": 2.53, "Debye_mean_of_the_sound_speeds_in_km/s": 2.8, "highest_sound_speed_in_any_direction_in_km/s": 4.89, "lowest_sound_speed_in_any_direction_in_km/s": 2.31, "acoustic_impedance_of_a_polycrystal_in_MRayl": 33.3, "Debye_temperature_from_the_elastic_constants_in_K": 340, "least_lattice_thermal_conductivity_at_300_K_by_Cahill's_model_in_W/(m_K)": 0.81, "lattice_thermal_conductivity_at_300_K_by_Slack's_formula_in_W/(m_K)": null}, "structure": {"cell": {"a": 3.849, "c": 29.971}, "sites": [["Tl", "4e", 0, 0, 0.2882], ["Ba", "4e", 0, 0, 0.1169], ["Ca", "2a", 0, 0, 0], ["Cu", "4e", 0, 0, 0.4504], ["O", "4e", 0, 0, 0.2188], ["O", "4e", 0, 0, 0.3558], ["O", "8g", 0, 0.5, 0.0518]], "relaxed_in": "PBE+D3", "starting_structure": "a calculated one from the Materials Project"}, "notes_on_the_results": {"notes": ["Sound, from the elastic constants by the DFT code's PBE+D3: in a polycrystal 4.54 km/s lengthwise and 2.53 in shear, from a bulk modulus of 88.8 GPa, a shear modulus of 46.7 GPa and a density of 7.32 g/cm³. Its acoustic impedance is 33.3 MRayl.", "The three waves' speeds in km/s are 4.77, 2.85 and 2.31 along a; 4.29, 2.31 and 2.31 along c. Over all directions they range from 2.31 to 4.89.", "Debye temperature: 340 K, from a mean speed of 2.80 km/s, which is over the single crystal's directions and weights the slowest waves most.", "Cahill's model gives 0.81 W/(m K) at 300 K for the conductivity that its lattice would have as a glass, which is roughly the least that it could have.", "In PBE+D3 it is a metal, whose electrons carry and scatter heat, so Slack's estimate is left out."]}, "run_times": {"this_calculation": ["PBE+D3 relaxation in a fixed cell for the elastic constants, 4 runs (15 atoms, 18×18×18 k-mesh): from 6.4 min to 14 min (both of those: 8 steps) on 16 vCPUs (AMD EPYC), summing to 36 min."]}}